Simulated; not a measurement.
{"formula": "Be2SnGeP4", "space_group": "I-4", "property": "point defect", "of": {"defect": "Sn on Ge's site"}, "method": {"name": "HSE06 supercell at one k-point, with the atoms held where r²SCAN left them after a search in PBEsol, and corrected for its size", "program": "VASP 6.6.1, with our DFT code for the band gap and the permittivities, and pydefect 0.10.1 for the correction"}, "notes": ["Charges from +2 to −2 were calculated, in a supercell of 48 atoms whose images lie 9.9 Å apart. There, at one mean-value k-point, away from Γ, VASP relaxed 14 defect structures with PBEsol, and then, with r²SCAN, the best at each charge that the defect held. A relaxation stops, often at its first step in the second functional, once it is predicted to gain under 4 meV more in the first or 8 meV in the second, and that gain is counted. One that runs out of steps may have up to 50 meV left. The size correction (after Kumagai and Oba) uses a static permittivity of 11.3 to 11.4 by axis.", "An electron that might trap itself beside it wasn't sought. Only the nearest neighbours are listed, so longer bonds may be left out.", "The remaining notes are on the crystal's structure and ground state.", "The gap in r²SCAN is typically 20 to 30% too narrow, by our tests."], "structure": {"cell": {"a": 5.298, "c": 10.646}, "sites": [["Be", "2a", 0, 0, 0], ["Be", "2c", 0, 0.5, 0.25], ["Sn", "2b", 0, 0, 0.5], ["Ge", "2d", 0, 0.5, 0.75], ["P", "8g", 0.2121, 0.235, 0.1302]], "relaxed_in": "r²SCAN", "starting_structure": "a calculated one from the Open Quantum Materials Database"}, "values": {"host_band_gap_eV": 1.63, "stable_charges": [0], "transition_levels": []}, "ground_state": {"method": "r²SCAN", "program": "our DFT code", "energy_above_hull_meV_per_atom": 15, "magnetic_order": "none"}, "notes_on_the_results": {"notes": ["VASP then ran HSE06 on one of the defect's structures and on the perfect cell, with the atoms held. Those are the states that were stable in r²SCAN or might become so, and the hybrid hasn't tested any other charge. The valence-band top is the perfect cell's highest level, moved by r²SCAN's step from its k-point to the true top, and the gap of 1.6 eV is HSE06's by our DFT code. These values leave out spin–orbit coupling, which narrows the ground state's gap by 0.03 eV.", "The defect is neutral at every Fermi level, with no level found in the gap. No positive state was found to be stable in the gap. No negative state was found to be stable in the gap.", "Counting from the valence-band top, the study from r²SCAN's energies, in the same gap, has no level in the gap.", "At a charge of 0, it has 4 P at 2.49 Å, where Ge had 4 P at 2.35 Å."], "on_the_method": {"known_error": "This sort of defect wasn't checked systematically, but donors' levels deeper than 0.1 eV were 0.3 eV from measured ones on average, and anion vacancies' 0.5 eV."}}, "run_times": {"this_property": ["Our DFT code, r²SCAN single point (8 atoms, 75 k-points): 8 s on 4 vCPUs (Intel Xeon Platinum 8259CL).", "Our DFT code, HSE06 single point with band energies, 2 runs (8 atoms, 5×5×5 k-mesh): 53 s (bands at 1 k-point) and 65 s (bands at 3 k-points) on 16 vCPUs (Intel Xeon).", "Our DFT code, r²SCAN single point with band energies (8 atoms, 128 k-points, bands at 4 k-points): 6 s on 4 vCPUs (AMD EPYC).", "Our DFT code, r²SCAN DFPT Γ-point phonons, permittivity and Born charges with their ground state (8 atoms, 144 k-points, further k-points of its own for the field's response): 26 s on 16 vCPUs (AMD EPYC).", "pydefect, finite-size charge corrections, 11 runs: 1 to 3 s each on 4 vCPUs (AMD EPYC), summing to 20 s.", "Its runs, timed or not, include those on the perfect crystal, and the semilocal search for the defect's structures."]}}